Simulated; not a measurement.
{"material": "amorphous SiO₂/largely crystalline HfO₂ with an oxide layer of 75% Mo and 25% Dy", "family": "dipole layers between amorphous silica and largely crystalline hafnia", "design": {"dopant": "Mo", "codopant": "Dy", "share": 25}, "added_cations_1e14_per_cm2": {"Dy": 1.81, "Mo": 5.44}, "method": "Learned potentials made this structure. NEP89 quenched the two films, and PET-MAD relaxed them, and then, with every mass set to 25 u, melted the middle of the stack at 5000 K, held it at 3200 K for 4.5 ps, cooled it to 1400 K in 9 ps and then to 100 K, and relaxed it. r²SCAN in our DFT code at 500 eV (PAW, Γ point, dipole correction) then relaxed it for up to 12 steps, towards 0.12 eV/Å. Atoms tagged 0 stayed where the potentials put them, and those tagged 2 moved as one body. The undoped stacks' and crystalline oxides' values were calculated beforehand in our DFT code, with the same PAW files. A threshold shift is the vacuum step of a blank, which is the same stack with a layer of HfO₂, less this stack's. The learned potential is poor for open 4f shells, so it melted Y in place of Dy, and only the DFT relaxation tells the two apart. There Dy is trivalent, with its 4f electrons held in the core, so their levels are left out of the gap.", "check_against_measurements": "This method missed its check: for six elements, differences between mean shifts were 0.32 V off, where 0.25 was allowed and predicting no change gives 0.44. That supports a large change's direction, and not its size. The other quantities are unchecked. Measured with Dy alone, in other stacks: about −0.25 V from a 1 nm cap, of which an unknown share reached the interface (Van Elshocht et al., Journal of Vacuum Science and Technology B 27, 209, 2009). No measured shift was compared for Mo.", "limits": "There is no silicon channel, gate metal or fixed charge, and the layer was put at the interface by hand. The potentials have no explicit long-range electrostatics. PET-MAD's energies favour large dipoles more than r²SCAN's do, so it probably exaggerates differences between layers. The slab's free faces can set its gap. The melt's height is fixed by an assumed volume for each oxide, which the added thickness mostly repeats.", "note": "This is one small glass. Its step scatters from glass to glass by 0.6 to 1.2 V, depending on the layer, so only the mean of many is a prediction. A state's shares are as our DFT code divides it among the atoms, and another division would give other shares.", "caution": "Some of these results are doubtful; see the notes after them.", "zero_of_the_shifts": "The blank only adds HfO₂ to HfO₂, which should shift nothing, yet its vacuum step lies 0.26 ± 0.05 V from that of the stack with no layer, for an unknown cause. So the zero of these shifts is unsure by about that much, and those from the blank were mostly more negative than the measured ones. This layer's mean shift is negative from the blank and positive from the stack with no layer, so the calculation doesn't show which way it moves a threshold.", "threshold_shift_of_all_cells_V": {"mean": -0.153, "standard_error": 0.077, "cells": 123, "mean_from_the_stack_with_no_layer": 0.105}, "r2SCAN": {"vacuum_step_hafnia_less_silica_eV": -0.525, "slab_gap_eV": 2.727, "highest_filled_state_shares": {"O": 0.95, "Si": 0.0, "Hf": 0.05, "Dy": 0.0, "Mo": 0.0}, "lowest_empty_state_shares": {"O": 0.4, "Si": 0.01, "Hf": 0.01, "Dy": 0.01, "Mo": 0.58}, "threshold_shift_V": -0.751, "largest_force_left_eV_per_angstrom": 0.095, "dopants": {"Dy": {"effective_coordination_number": 6.26, "oxygen_bond_angstrom": 2.309, "share_of_its_oxygens_on_Si": 0.0, "share_of_its_oxygens_on_Hf": 0.5}, "Mo": {"effective_coordination_number": 4.1, "oxygen_bond_angstrom": 1.794, "share_of_its_oxygens_on_Si": 0.16, "share_of_its_oxygens_on_Hf": 0.4}}, "Si_O_Si_bridges": 46, "oxygens_on_one_Si": 4, "O_O_bonds": 0}, "structure_from_the_learned_potentials": {"cell_angstrom": [10.5, 10.5, 31.0], "elements": "O O O O O O Si O Si Si Si O O O O O Si Si Si O O O O O O Si Si Si O O O Si O O O O Si O O O O Si O O O O Si Si O O Si Si O O Si O O O O O Si Si Si Si O O O Si O O O Si O O Hf O O Hf Hf Hf O O O Hf O O O O Hf O O O Hf O O Hf O O O O Hf O Hf O O Hf O O O O O O Hf Hf Hf O Hf Hf O O O Hf Hf O Hf O O O Hf O Hf O O O O O O O O Hf Hf O O Hf O O O Dy Mo O O Dy O O O O Mo Mo O O O O O O O O O Mo O O Mo Mo O", "tags": "01000110010010111010110110011101111010000110111101110000110000011010101022221112112112212212212122211122122221112211111112221112121121212122221111111111111111111111111111111", "positions_angstrom": [[2.609, 7.785, 8.491], [6.714, 5.101, 11.749], [5.663, 5.964, 8.708], [4.306, 8.141, 6.543], [8.296, 1.01, 6.38], [8.013, 1.967, 15.006], [9.089, 2.511, 11.224], [8.242, 5.737, 7.703], [5.286, 4.387, 8.642], [9.765, 4.705, 13.119], [10.488, 8.053, 6.657], [6.395, 3.799, 7.633], [3.103, 4.565, 16.939], [2.153, 3.563, 5.923], [5.311, 3.685, 10.086], [1.192, 9.879, 9.648], [2.106, 4.902, 11.872], [8.825, 5.439, 6.217], [1.26, 8.287, 9.285], [3.838, 4.085, 7.98], [4.678, 0.676, 10.541], [2.89, 6.326, 11.991], [0.274, 1.742, 6.213], [7.487, 2.552, 11.0], [5.403, 9.643, 12.519], [6.728, 1.001, 6.71], [0.624, 3.317, 6.457], [4.119, 10.336, 11.835], [7.837, 6.758, 9.972], [9.752, 1.032, 10.968], [6.477, 1.127, 8.338], [5.81, 0.155, 9.482], [0.859, 4.894, 12.904], [7.203, 7.772, 12.189], [5.522, 2.874, 12.6], [6.797, 8.0, 7.727], [0.761, 3.49, 9.571], [1.538, 8.068, 6.139], [9.853, 0.628, 8.408], [2.889, 5.972, 6.468], [6.051, 10.086, 6.286], [2.169, 7.793, 11.974], [1.326, 1.969, 9.759], [4.785, 4.361, 5.563], [3.468, 1.051, 12.723], [1.636, 4.604, 10.341], [3.991, 2.611, 12.987], [0.287, 0.71, 9.719], [9.567, 6.902, 5.919], [9.744, 3.529, 10.146], [6.891, 9.346, 11.957], [7.711, 6.375, 11.536], [9.976, 4.324, 5.887], [4.895, 9.647, 8.608], [7.15, 6.618, 8.52], [6.222, 2.207, 5.726], [1.411, 8.031, 13.397], [1.115, 7.624, 10.749], [7.487, 4.775, 5.454], [0.604, 3.731, 8.012], [3.409, 4.463, 6.446], [5.507, 8.925, 7.289], [6.265, 3.812, 6.012], [6.29, 3.585, 11.365], [3.087, 9.099, 11.648], [0.049, 7.833, 8.309], [9.364, 3.192, 12.666], [2.859, 7.511, 6.908], [9.09, 5.889, 12.22], [9.984, 9.557, 6.308], [6.933, 9.874, 10.403], [9.77, 0.587, 6.801], [8.879, 3.676, 23.532], [1.886, 8.928, 23.539], [7.13, 10.341, 24.017], [3.63, 1.282, 25.546], [0.216, 5.189, 17.992], [1.86, 3.313, 21.295], [1.562, 3.571, 17.863], [5.381, 2.428, 25.12], [8.766, 4.8, 19.801], [8.114, 4.161, 17.116], [3.635, 8.973, 25.497], [0.085, 0.728, 19.971], [3.228, 6.682, 14.934], [1.883, 6.206, 23.729], [7.132, 6.532, 25.541], [9.105, 7.024, 20.933], [7.131, 5.091, 24.016], [1.882, 3.678, 23.535], [2.614, 10.081, 15.134], [5.384, 3.674, 23.533], [3.631, 10.34, 24.021], [10.495, 7.729, 18.734], [8.881, 8.925, 23.535], [3.52, 6.101, 20.277], [0.133, 6.532, 25.544], [5.38, 0.954, 23.732], [7.132, 1.283, 25.542], [7.903, 10.209, 12.917], [9.344, 8.891, 17.724], [9.178, 2.136, 19.46], [8.88, 2.429, 25.117], [3.633, 3.723, 25.491], [4.383, 9.997, 17.347], [1.884, 7.677, 25.121], [1.882, 0.955, 23.731], [0.131, 1.283, 25.544], [3.633, 6.53, 25.542], [3.607, 10.19, 21.957], [6.774, 1.199, 17.593], [3.979, 7.874, 21.066], [0.132, 10.342, 24.02], [3.632, 5.091, 24.015], [0.1, 6.043, 19.911], [0.183, 4.72, 21.67], [7.254, 5.999, 20.356], [2.085, 8.945, 21.382], [6.761, 7.902, 20.793], [1.828, 10.001, 19.72], [7.168, 4.998, 21.969], [5.382, 7.678, 25.117], [1.882, 2.428, 25.119], [0.131, 8.974, 25.495], [5.383, 9.293, 21.444], [0.113, 9.827, 21.739], [7.171, 10.147, 21.973], [8.882, 0.952, 23.729], [8.67, 8.904, 21.38], [5.38, 8.926, 23.532], [5.344, 3.5, 21.452], [3.563, 4.924, 21.924], [5.382, 6.203, 23.727], [7.042, 2.542, 21.236], [7.129, 8.974, 25.492], [3.695, 2.483, 21.169], [7.132, 3.725, 25.493], [6.012, 0.03, 15.107], [0.129, 3.725, 25.49], [0.131, 5.093, 24.017], [8.882, 7.678, 25.12], [8.882, 6.204, 23.729], [0.152, 2.095, 21.577], [8.912, 3.274, 21.2], [0.026, 3.279, 16.583], [2.61, 7.814, 16.85], [8.636, 10.014, 15.938], [2.092, 9.861, 17.552], [5.975, 10.208, 18.048], [3.744, 2.617, 14.588], [5.421, 5.063, 20.05], [8.915, 1.931, 17.266], [10.441, 0.228, 17.845], [5.543, 10.399, 19.758], [0.692, 6.147, 15.49], [1.663, 7.069, 20.767], [7.635, 0.302, 14.694], [9.423, 5.102, 16.509], [7.135, 8.853, 17.843], [0.458, 8.742, 16.14], [3.091, 3.691, 12.247], [5.515, 6.054, 16.26], [2.032, 4.73, 19.676], [8.908, 6.763, 16.835], [0.969, 1.659, 14.256], [1.449, 2.284, 19.392], [4.052, 6.709, 18.429], [1.552, 7.595, 15.234], [2.243, 1.698, 16.8], [8.973, 9.803, 19.635], [3.891, 6.192, 16.677], [2.423, 1.324, 15.04], [9.231, 4.853, 14.644]]}, "structure_after_r2SCAN": {"cell_angstrom": [10.5, 10.5, 31.0], "elements": "O O O O O O Si O Si Si Si O O O O O Si Si Si O O O O O O Si Si Si O O O Si O O O O Si O O O O Si O O O O Si Si O O Si Si O O Si O O O O O Si Si Si Si O O O Si O O O Si O O Hf O O Hf Hf Hf O O O Hf O O O O Hf O O O Hf O O Hf O O O O Hf O Hf O O Hf O O O O O O Hf Hf Hf O Hf Hf O O O Hf Hf O Hf O O O Hf O Hf O O O O O O O O Hf Hf O O Hf O O O Dy Mo O O Dy O O O O Mo Mo O O O O O O O O O Mo O O Mo Mo O", "tags": "01000110010010111010110110011101111010000110111101110000110000011010101022221112112112212212212122211122122221112211111112221112121121212122221111111111111111111111111111111", "positions_angstrom": [[2.609, 7.785, 8.491], [6.718, 5.118, 11.742], [5.663, 5.964, 8.708], [4.306, 8.141, 6.543], [8.296, 1.01, 6.38], [8.116, 1.952, 15.055], [9.142, 2.545, 11.234], [8.242, 5.737, 7.703], [5.286, 4.387, 8.642], [9.807, 4.723, 13.13], [10.488, 8.053, 6.657], [6.395, 3.799, 7.633], [3.207, 4.597, 16.97], [2.153, 3.563, 5.923], [5.335, 3.679, 10.078], [1.193, 9.877, 9.638], [2.17, 4.916, 11.863], [8.825, 5.439, 6.217], [1.262, 8.285, 9.292], [3.838, 4.085, 7.98], [4.693, 0.686, 10.536], [2.943, 6.348, 11.966], [0.274, 1.742, 6.213], [7.547, 2.6, 10.968], [5.431, 9.679, 12.537], [6.728, 1.001, 6.71], [0.624, 3.317, 6.457], [4.144, 10.357, 11.841], [7.843, 6.752, 9.969], [9.794, 1.062, 10.968], [6.477, 1.127, 8.338], [5.817, 0.153, 9.484], [0.893, 4.919, 12.855], [7.221, 7.792, 12.181], [5.582, 2.855, 12.582], [6.797, 8.0, 7.727], [0.828, 3.493, 9.568], [1.538, 8.068, 6.139], [9.853, 0.628, 8.408], [2.889, 5.972, 6.468], [6.051, 10.086, 6.286], [2.208, 7.809, 11.982], [1.362, 1.958, 9.719], [4.785, 4.361, 5.563], [3.505, 1.078, 12.72], [1.754, 4.578, 10.32], [4.056, 2.62, 13.003], [0.304, 0.717, 9.71], [9.567, 6.902, 5.919], [9.832, 3.566, 10.185], [6.918, 9.37, 11.975], [7.723, 6.388, 11.542], [9.976, 4.324, 5.887], [4.895, 9.647, 8.608], [7.15, 6.618, 8.52], [6.222, 2.207, 5.726], [1.492, 8.034, 13.422], [1.138, 7.635, 10.763], [7.487, 4.775, 5.454], [0.604, 3.731, 8.012], [3.409, 4.463, 6.446], [5.507, 8.925, 7.289], [6.265, 3.812, 6.012], [6.327, 3.597, 11.352], [3.117, 9.121, 11.64], [0.049, 7.833, 8.309], [9.396, 3.205, 12.688], [2.859, 7.511, 6.908], [9.094, 5.894, 12.237], [9.984, 9.557, 6.308], [6.944, 9.887, 10.411], [9.77, 0.587, 6.801], [9.004, 3.678, 23.589], [2.011, 8.929, 23.596], [7.254, 10.342, 24.074], [3.754, 1.283, 25.603], [0.324, 5.202, 18.041], [1.984, 3.336, 21.351], [1.684, 3.597, 17.918], [5.506, 2.43, 25.177], [8.88, 4.824, 19.851], [8.246, 4.164, 17.145], [3.759, 8.974, 25.554], [0.207, 0.749, 20.028], [3.351, 6.727, 14.973], [2.007, 6.207, 23.786], [7.257, 6.533, 25.598], [9.229, 7.041, 20.994], [7.255, 5.092, 24.073], [2.006, 3.679, 23.592], [2.735, 10.118, 15.181], [5.509, 3.676, 23.59], [3.755, 10.342, 24.078], [10.602, 7.739, 18.781], [9.005, 8.926, 23.592], [3.645, 6.12, 20.331], [0.257, 6.533, 25.601], [5.504, 0.955, 23.789], [7.256, 1.284, 25.599], [7.95, 10.218, 12.921], [9.464, 8.9, 17.773], [9.296, 2.158, 19.498], [9.005, 2.43, 25.174], [3.757, 3.724, 25.548], [4.498, 10.034, 17.396], [2.008, 7.678, 25.178], [2.006, 0.956, 23.788], [0.255, 1.284, 25.601], [3.758, 6.531, 25.599], [3.731, 10.199, 22.009], [6.899, 1.226, 17.64], [4.096, 7.9, 21.096], [0.256, 10.343, 24.077], [3.756, 5.092, 24.072], [0.22, 6.064, 19.967], [0.305, 4.738, 21.722], [7.375, 6.024, 20.426], [2.209, 8.96, 21.437], [6.892, 7.924, 20.848], [1.932, 10.007, 19.767], [7.296, 5.009, 22.027], [5.507, 7.679, 25.174], [2.006, 2.429, 25.176], [0.255, 8.975, 25.552], [5.508, 9.308, 21.5], [0.236, 9.855, 21.801], [7.294, 10.157, 22.029], [9.006, 0.954, 23.786], [8.796, 8.923, 21.438], [5.504, 8.927, 23.59], [5.465, 3.525, 21.506], [3.687, 4.949, 21.976], [5.507, 6.204, 23.784], [7.162, 2.565, 21.29], [7.253, 8.975, 25.549], [3.813, 2.511, 21.231], [7.256, 3.726, 25.55], [6.146, -0.007, 15.173], [0.253, 3.726, 25.548], [0.256, 5.094, 24.074], [9.006, 7.679, 25.177], [9.007, 6.206, 23.787], [0.269, 2.113, 21.63], [9.027, 3.297, 21.25], [0.162, 3.294, 16.62], [2.733, 7.833, 16.893], [8.783, 9.992, 15.944], [2.207, 9.881, 17.601], [6.096, 10.237, 18.089], [3.873, 2.614, 14.614], [5.543, 5.092, 20.115], [9.049, 1.935, 17.313], [10.558, 0.246, 17.879], [5.689, 10.398, 19.802], [0.817, 6.155, 15.532], [1.782, 7.086, 20.821], [7.757, 0.286, 14.728], [9.556, 5.112, 16.549], [7.263, 8.886, 17.88], [0.594, 8.748, 16.2], [3.153, 3.728, 12.309], [5.623, 6.082, 16.288], [2.161, 4.753, 19.72], [9.041, 6.773, 16.852], [1.087, 1.699, 14.349], [1.566, 2.313, 19.443], [4.176, 6.728, 18.47], [1.67, 7.606, 15.27], [2.379, 1.716, 16.885], [9.111, 9.812, 19.689], [4.006, 6.221, 16.724], [2.546, 1.359, 15.122], [9.346, 4.88, 14.672]]}, "notes_on_the_results": {"known_limit": "Where our DFT code holds a lanthanide's 4f shell in the core, it uses pslibrary's PAW files with an added f projector. That projector was set by agreement with VASP, so a repeat in VASP isn't wholly independent. "}, "run_times": ["melt and quench of 2 cells with the learned potential PET-MAD, 64 runs (173 atoms): 3,286 to 8,444 s each on 4 vCPUs (AMD EPYC, Intel Xeon).", "r²SCAN relaxation in our DFT code, 126 runs (173 atoms): 131 to 970 s each on 16 vCPUs (AMD EPYC, Intel Xeon).", "HSE06 single point in our DFT code, 4 runs (173 atoms): 811 to 1,374 s each on 16 vCPUs (AMD EPYC, Intel Xeon)."]}